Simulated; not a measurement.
{"formula": "NdCuS2", "space_group": "P2_1/c", "property": "point defect", "of": {"defect": "F on S's site", "site": ["S", "4e", 0.0861, 0.7256, 0.4983]}, "method": {"name": "HSE06 supercell at one k-point, with the atoms held where r²SCAN left them after a search in PBEsol, and corrected for its size", "program": "VASP 6.6.1, with our DFT code for the band gap and the permittivities, and pydefect 0.10.1 for the correction"}, "notes": ["Charges from +1 to −1 were calculated, in a supercell of 48 atoms whose images lie 9.7 Å apart. There, at one mean-value k-point, away from Γ, VASP relaxed eleven defect structures with PBEsol, and then, with r²SCAN, the best at each charge that the defect held. A relaxation stops, often at its first step in the second functional, once it is predicted to gain under 4 meV more in the first or 8 meV in the second, and that gain is counted. One that runs out of steps may have up to 50 meV left. The size correction (after Kumagai and Oba) uses a static permittivity of 16.0 to 19.3 by axis. Of two sites it is on the one that is lowest at a charge of +1, by 0.54 eV in PBEsol. Its other charges were started only there, and on another site its levels may differ.", "Only the nearest neighbours are listed, so longer bonds may be left out.", "A shallow level's depth isn't the hybrid's own, since the model takes its mass and permittivity from the study in r²SCAN.", "The remaining notes are on the crystal's structure and ground state.", "Nd is calculated as trivalent, with its 4f electrons held in the core, so their moment and levels are left out. Its PAW file is pslibrary's, regenerated with an added f projector that was set by agreement with VASP.", "r²SCAN puts Cu's and Ag's filled d levels too high, so such a compound's gap is typically 0.6 to 1.1 eV too narrow, and can close."], "caution": "Some of these results are doubtful; see the notes after them.", "values": {"host_band_gap_eV": 2.07, "stable_charges": [1, 0], "transition_levels": [{"charges": "+1/0", "above_valence_band_eV": 2.05, "below_conduction_band_eV": 0.02, "kind": "shallow donor"}]}, "structure": {"cell": {"a": 6.522, "b": 7.19, "c": 6.863, "beta": 97.74}, "sites": [["Nd", "4e", 0.191, 0.0514, 0.3013], ["Cu", "4e", 0.4232, 0.6594, 0.4465], ["S", "4e", 0.0861, 0.7256, 0.4983], ["S", "4e", 0.4128, 0.1154, 0.7239]], "relaxed_in": "r²SCAN", "starting_structure": "a measured one from the Crystallography Open Database"}, "ground_state": {"method": "r²SCAN", "program": "our DFT code", "energy_above_hull_meV_per_atom": 0, "magnetic_order_without_4f_moments": "none"}, "notes_on_the_results": {"notes": ["VASP then ran HSE06 on two of the defect's structures and on the perfect cell, with the atoms held. Those are the states that were stable in r²SCAN or might become so, and the hybrid hasn't tested any other charge. The valence-band top is the perfect cell's highest level, moved by r²SCAN's step from its k-point to the true top, and the gap of 2.1 eV is HSE06's by our DFT code. The 4f electrons of Nd are held in the core, so any band edge, level or trapping that they would bring is left out.", "As the Fermi level rises through the gap, the defect's charge goes from +1 to 0. (+1/0) is shallow: no deeper state of its electron was found, and a hydrogen-like model with a calculated band mass of 0.45 free-electron masses binds it by roughly 0.019 eV. No negative state was found to be stable in the gap.", "Counting from the valence-band top, the study from r²SCAN's energies, in the same gap, has (+1/0) shallow, about 0.019 eV from the conduction-band bottom by a hydrogen-like model.", "At a charge of +1, it has 3 Nd at 2.42 to 2.78 Å, where S had 1 Cu at 2.32 Å and 4 Nd at 2.83 to 2.90 Å (of which 1 Nd is now 3.64 Å away and 1 Cu is now 3.26 Å away), and lies 0.7 Å off the site.", "In HSE06 some of the charge is in a band at a charge of 0, so that state is left out.", "At a charge of −1 the extra electrons spread widely from each of the search's usual starting structures that settled in PBEsol, whose conduction band lies too low. So four distorted starting structures were relaxed again at a k-point where that band lies 0.23 eV higher. The lowest structure that kept those electrons localised gave no such state back at the usual k-point, with its atoms held. A DX centre isn't ruled out.", "These further numbers aren't settled. A state at a charge of 0 isn't counted, since some of the charge is in a band. If it is counted, then by HSE06's own states, at +1 and 0, (+1/0) lies 0.04 eV inside the conduction band. The energy of so spread an electron depends on the cell. At its one k-point, the perfect crystal's lowest empty level lies 0.34 eV above the conduction-band bottom, and the electron gains up to 0.14 eV by exchange with itself.", "The remaining notes are on the crystal's structure and ground state.", "Learned potentials relaxed some other structures of this formula and put them higher, and DFT didn't calculate them, so one may still be lower."], "on_the_method": {"known_error": "Twenty donors' levels were 0.13 eV from measured ones on average, but the eight deeper than 0.1 eV were 0.3 off and the worst 1.2."}}, "run_times": {"this_property": ["Our DFT code, r²SCAN single point (16 atoms, 36 k-points): 8 s on 4 vCPUs (AMD EPYC 9R45).", "Our DFT code, HSE06 single point with band energies (16 atoms, 54 k-points, bands at 1 k-point): 3.1 min on 16 vCPUs (AMD EPYC).", "Our DFT code, r²SCAN single point with band energies (16 atoms, 60 k-points, bands at 4 k-points): 22 s on 4 vCPUs (AMD EPYC).", "Our DFT code, r²SCAN DFPT Γ-point phonons, permittivity and Born charges with their ground state (16 atoms, 90 k-points, 384-point k-mesh for the field's response in a reduced basis): 13 min on 16 vCPUs (AMD EPYC).", "pydefect, finite-size charge corrections, 12 runs: 2 to 4 s each on 4 vCPUs (AMD EPYC), summing to 34 s.", "Its runs, timed or not, include those on the perfect crystal, and the semilocal search for the defect's structures."]}}